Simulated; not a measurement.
{"title": "Selective deposition: binding and first reactions of Ru(EtCp)(NC₄H₄) [(ethylcyclopentadienyl)(pyrrolyl)ruthenium] on amorphous Al₂O₃ with 7.2 OH per nm²", "notation": "A star marks what is bound to the surface. EtCp is ethylcyclopentadienyl and NC₄H₄ is pyrrolyl.", "series": [{"series": "Selective deposition: Ru(EtCp)(NC₄H₄) [(ethylcyclopentadienyl)(pyrrolyl)ruthenium] on each surface", "what_changes": "the surface"}, {"series": "Selective deposition: each precursor on amorphous Al₂O₃ with 7.2 OH per nm²", "what_changes": "the precursor"}], "method": {"slab": "The slab was cut from a glass that the learned potential PET-MAD-S 1.6 quenched from the melt, and that r²SCAN+rVV10 relaxed to zero stress. Its lower part is held, and carries three split water molecules. That potential placed the water, and annealed the slab, and r²SCAN+rVV10 then chose among several forms. For this record DFT relaxed all but the 52 held atoms of the slab's 111 (Al₃₆H₁₄O₆₁), in a periodic cell of 10.36 by 10.70 Å at 90° (1.11 nm²) that is 32.5 Å high.", "dft": "Plane-wave PAW DFT, with a cutoff of 540 eV (around which the plane waves fade out), the Γ point alone, Gaussian smearing of 0.01 eV and a dipole correction. Each gas is one molecule in a box, at the same cutoff. Structures were converged on r²SCAN+rVV10's own forces, to 0.03 eV/Å unless a doubt says otherwise, by our optimiser, in which a learned potential only chooses the next point. Each energy is then a single point with a search for lower electronic states, magnetic ones included. The values in HSE06-D3(BJ), optB88-vdW, rev-vdW-DF2 and ωB97M-V are such single points on r²SCAN+rVV10's structures, and not those methods' own minima or saddles.", "search_for_poses": "Poses of the whole molecule were proposed by the learned potential PET-MAD-S 1.6.0 and another learned potential, from 240 starts and by brief heating. DFT relaxed 7 of the lowest. The bound state is the lowest that stayed whole, of those and of the reactions' own starts, and a lower one may exist.", "search_for_reactions": "The sorts of reaction were chosen by rule, from the molecule's groups and the face's sites. Each was searched with the potential PET-MAD (PET-MAD-S 1.6, learned from r²SCAN without spin), with D3(BJ) added, from many docked starts at a few sites of each kind and from the lowest poses, by climbing from half-made bonds and by driving them. A second search with a learned potential proposed further paths. DFT followed the likeliest paths of the likeliest sorts, going by their tops and by how firmly their products are held. A product is its own path's, and a lower one may lie at another site. A saddle has a negative curvature in DFT, and was followed down on both sides. No barrier was searched for between the gas, the bound state and a path's own start. A lower path, or another reaction altogether, may exist.", "warnings": "The optimiser's points go through the program's interface for dynamics, which can warn of a trajectory's energy whenever the search jumps to an unrelated structure. A real change of electronic state at a given structure shows against its single point, and is then listed as a doubt.", "states": "All of these are r²SCAN+rVV10's, unless a key names another method. An atom's number is its place in the cell, and a bonded neighbour is any atom within about 1.3 times the sum of the covalent radii, which at a saddle can be a mere contact. Energies count from the surface before the step, with any arriving gas far away. An imaginary wavenumber is from DFT's curvature along a direction that the optimiser's model gave, so its size is a lower limit. A slab's gap and edges are those of the whole thin slab at its k-points, surface states and underside included, so they aren't the material's own. Where a molecule has no bound empty level, its LUMO is a state of its box. The dipole is the whole cell's, and is positive where its positive end is on top. Lists of vibrations hold the other atoms still, and so can give a smaller imaginary one. Positions are those of the molecule and the atoms that hold it, with the vacuum along +z."}, "known_errors": ["This method's transition states missed our check against measurements: r²SCAN+rVV10 put 18 of 19, mostly of small molecules on silicon and metals, lower against the gas than experiments do, and was off by 0.38 eV on average (76% of their mean size, or 3.7 decades in a rate at 250 °C), and rev-vdW-DF2 by 0.30 eV (59%). A second check judged r²SCAN+rVV10's mean errors by pass marks that we fixed beforehand. Its measurements are mostly of small molecules, and its desorptions mostly of weakly bound ones, near 200 K. The 55 free-energy barriers to desorption from metals were 22% off, mostly too high, which passes, but is no better than guessing one value for all (rev-vdW-DF2 was 30% off, mostly too low, and misses). Without Au and Ag r²SCAN+rVV10's error is 32%, which would miss. The 31 on bare oxides and graphite were 18% off, which passes (rev-vdW-DF2 was 29% off, and misses). The 20 prefactors of desorption were 1.5 decades off, mostly too high, which only just passes, but is no better than guessing one value for all. The 16 free-energy barriers to a first reaction on metals were 26% off, mostly too low, which misses (rev-vdW-DF2 was 26% off, mostly too low, and misses). The 14 free-energy barriers to a layer's decomposition on metals were 51% off, mostly too high, which misses, and is no better than guessing one value for all (rev-vdW-DF2 was 50% off, and misses). The worst was four times too high, in a perfect layer that left its fragments no free site, and 3 more layers gave no value. The 10 chances that a precursor reacts at a collision were 4.2 decades off, too high in 8, which misses, and is no better than guessing one value for all (rev-vdW-DF2 was 4.0 decades off, too high in 8, and misses). About half of those references are our estimates from the dose that saturates a face, whereas the calculation is for its best site. The 12 chances that H₂ or CH₄ reacts at a collision with a metal were 1.6 decades off, too high in 12, which passes (rev-vdW-DF2 was 1.0 decades off, too high in 10, and passes). The 43 full layers' densities were 27% off, which misses. On metals the outcome was right for 42 of 43 molecules that react on heating, and 18 of 27 that leave whole, which misses. Another 5 of its slowest cases hadn't ended. No rate was checked for a precursor of Mo, Ru or Hf, on a native oxide, or for any precursor on a layer.", "In r²SCAN+rVV10, 39 bound states moved by 0.02 eV on average (1% of the binding), and by 0.2 eV at most. The tops of 34 fastest reactions moved by 0.11 eV (11% of the barrier): four were lower by 0.1 to 0.5 eV, and three were higher, the worst by 0.8 and 1.2 eV. Once a slower reaction's top fell by 0.5 eV, which made it the fastest. Both searches share their potentials and their rules for sites, so they can miss the same path.", "Outside the rates, energies are electronic ones, extrapolated to no smearing, with no zero-point, thermal or entropy terms and no spin–orbit coupling. They hold for this slab and coverage, and the slab's size wasn't varied for this case.", "The face is one ideal slab, without steps, defects or impurities other than any that its description names, and it carries one such molecule in each cell.", "These are calculated steps on ideal slabs, and no forecast of whether or where a film grows, even where the methods agree. A rule that we built on such steps called 22 of 50 published cases of selective deposition rightly (44%), where always saying “no selectivity” gets 25.", "The Al₂O₃ slab isn't in its lowest form. The values here count from the slab as it was prepared, unless they say otherwise."], "doubts": ["This is one patch of 1.1 nm² of one glass, whose sites differ from each other and from other patches'."], "binding": {"value": {"quantity": "adsorption energy, which is negative where it binds. With its sign turned it's the barrier to desorption, if none lies in the way of adsorption", "eV": {"r²SCAN+rVV10": -1.97, "HSE06-D3(BJ)": -2.07, "optB88-vdW": -2.18, "rev-vdW-DF2": -1.84, "ωB97M-V": -2.09}, "agreement": "The slab's 5 methods with dispersion agree on the sign, and span 0.34 eV, or 17% of r²SCAN+rVV10's value."}, "relaxed_poses_above_the_lowest_in_r²SCAN+rVV10_eV": "0.00, 0.03, 0.04, 0.70, 0.70, 1.30, 1.40. These are the relaxations' own energies, before any search for a lower magnetic state.", "held_by": "1 bond between its N and the face's Al", "shortest_distances_Å": {"its N to the face's Al": 2.01}, "states": {"the surface alone": {"bonded_neighbours_Å": {"Al89": "O90 1.82, O81 1.85, O71 1.85, O56 1.88, O78 1.93"}, "bader_charges_e": {"Al89": 2.59}, "gap_eV": {"r²SCAN+rVV10": 4.59, "HSE06-D3(BJ)": 5.68}, "band_edges_from_the_vacuum_eV": {"r²SCAN+rVV10": {"highest_filled": -6.72, "lowest_empty": -2.14}, "HSE06-D3(BJ)": {"highest_filled": -7.6, "lowest_empty": -1.92}}, "dipole_e_Å": -0.24}, "the free molecule": {"bonded_neighbours_Å": {"Ru112": "9 C at 2.16 to 2.20, N129 2.19", "N129": "C133 1.38, C130 1.38, Ru112 2.19", "C133": "H137 1.08, N129 1.38, C132 1.42, Ru112 2.16"}, "bader_charges_e": {"Ru112": 0.7, "N129": -1.08, "C133": 0.32}, "homo_lumo_gap_eV": {"r²SCAN+rVV10": 4.0, "HSE06-D3(BJ)": 5.22}}, "the bound molecule": {"bonded_neighbours_Å": {"Al89": "O90 1.83, O71 1.88, O81 1.88, O78 1.99, O56 2.18, N129 2.01", "Ru112": "9 C at 2.15 to 2.20, N129 2.22", "N129": "C130 1.39, C133 1.39, Al89 2.01, Ru112 2.22", "C133": "H137 1.08, N129 1.39, C132 1.42, Ru112 2.19"}, "bader_charges_e": {"Al89": 2.6, "Ru112": 0.69, "N129": -1.32, "C133": 0.31, "sum over the atoms from the gas": 0.02}, "gap_eV": {"r²SCAN+rVV10": 3.76, "HSE06-D3(BJ)": 4.92}, "dipole_e_Å": 0.53}}, "vibrations": {"method": "r²SCAN+rVV10, harmonic, with imaginary wavenumbers written as negative", "moving_atoms": "C11H13NORu", "zero_point_energy_less_the_reactants_eV": 0.06, "wavenumbers_per_cm": [3245, 3231, 3221, 3209, 3208, 3201, 3196, 3189, 3095, 3082, 3029, 3006, 2991, 1510, 1500, 1494, 1463, 1449, 1429, 1414, 1406, 1392, 1388, 1383, 1332, 1297, 1282, 1263, 1221, 1216, 1141, 1100, 1095, 1092, 1073, 1064, 1044, 1038, 1035, 991, 950, 926, 918, 901, 896, 880, 870, 869, 851, 841, 831, 825, 792, 790, 644, 641, 617, 597, 579, 472, 468, 422, 418, 396, 387, 367, 355, 330, 311, 251, 210, 202, 185, 137, 112, 96, 74, 68, 44, 42, 30]}, "positions_Å": "O56 8.59 5.94 13.53; O71 8.93 6.78 15.95; O78 6.46 7.15 14.89; O81 6.02 4.69 14.88; Al89 7.57 5.59 15.43; O90 8.65 4.12 15.42; Ru112 5.56 4.28 18.53; C113 4.31 3.17 19.87; C114 3.45 3.83 18.93; C115 2.36 4.80 19.23; C116 1.86 5.54 18.00; C117 3.79 3.33 17.64; C118 4.82 2.35 17.79; C119 5.14 2.24 19.17; H120 4.31 3.33 20.94; H121 2.71 5.51 20.00; H122 1.53 4.25 19.68; H123 1.16 6.33 18.27; H124 1.32 4.86 17.33; H125 2.69 5.97 17.44; H126 3.34 3.62 16.70; H127 5.21 1.77 16.96; H128 5.88 1.59 19.61; N129 6.96 5.53 17.34; C130 6.01 6.34 17.94; C131 6.12 6.23 19.35; C132 7.17 5.31 19.62; C133 7.66 4.89 18.36; H134 5.37 6.98 17.35; H135 5.52 6.77 20.08; H136 7.54 5.00 20.58; H137 8.51 4.25 18.13"}, "reactions": [{"sort": "exchange of its NC₄H₄ with the face's O–H", "equation": "O–H* + Ru(EtCp)(NC₄H₄) → O–Ru(EtCp)* + pyrrole", "reacting_bonds": {"where_the_path's_search_began": "at an OH bonded to two Al, with that group's own hydrogen, from a start that also touches an OH bonded to one Al", "bonds_to_form": ["H111–N129", "Ru112–O85"], "bonds_to_break": ["O85–H111"], "pairs_that_the_search_drew_together": ["Ru112–O109"], "bonds_free_to_break_or_stay": ["Ru112–N129", "Ru112–C130", "Ru112–C131", "Ru112–C132", "Ru112–C133"]}, "outcome": "Three saddles were found on the path. DFT relaxed another start at this site to a minimum with the by-product still adsorbed, and that gives the products on the surface. No way to it was joined.", "doubts": ["Some of these results are doubtful; see the notes after them."], "values": [{"quantity": "barrier, from the bound molecule to the highest saddle", "eV": {"HSE06-D3(BJ)": 1.93, "optB88-vdW": 1.71, "rev-vdW-DF2": 1.78, "ωB97M-V": 2.05}}, {"quantity": "energy of the highest saddle, from the reactants apart", "eV": {"HSE06-D3(BJ)": -0.14, "optB88-vdW": -0.47, "rev-vdW-DF2": -0.06, "ωB97M-V": -0.04}}, {"quantity": "reaction energy with all the products on the surface, from the reactants apart", "eV": {"r²SCAN+rVV10": -1.3, "HSE06-D3(BJ)": -1.41, "optB88-vdW": -1.58, "rev-vdW-DF2": -1.15, "ωB97M-V": -1.27}, "agreement": "The slab's 5 methods with dispersion agree on the sign, and span 0.43 eV, or 33% of r²SCAN+rVV10's value."}, {"quantity": "reaction energy with the by-product in the gas, from the reactants apart", "eV": {"r²SCAN+rVV10": -0.26, "HSE06-D3(BJ)": -0.33, "optB88-vdW": -0.46, "rev-vdW-DF2": -0.21, "ωB97M-V": -0.25}, "agreement": "The slab's 5 methods with dispersion agree on the sign, and span 0.25 eV, or 96% of r²SCAN+rVV10's value."}, {"quantity": "desorption energy of the by-product, which includes the surface's relaxation afterwards, with no barrier searched for", "eV": {"r²SCAN+rVV10": 1.03, "HSE06-D3(BJ)": 1.09, "optB88-vdW": 1.12, "rev-vdW-DF2": 0.94, "ωB97M-V": 1.02}, "agreement": "The slab's 5 methods with dispersion agree on the sign, and span 0.18 eV, or 17% of r²SCAN+rVV10's value."}], "notes": ["Where two minima follow each other on the path, the saddle between them wasn't located. They can differ in conformation or in bonding."], "states": [{"state": "the path's start", "is": "a minimum", "energy_eV": -1.15, "lengths_Å": {"H111–N129": 1.73, "Ru112–O85": 4.43, "O85–H111": 1.01, "Ru112–O109": 4.08, "Ru112–N129": 2.19, "Ru112–C130": 2.16, "Ru112–C131": 2.2, "Ru112–C132": 2.21, "Ru112–C133": 2.18}, "bonded_neighbours_Å": {"O85": "H111 1.01, Al83 1.86, Al73 1.91", "O109": "H110 0.96, Al73 1.79", "H111": "O85 1.01", "Ru112": "9 C at 2.16 to 2.21, N129 2.19", "N129": "C130 1.38, C133 1.39, Ru112 2.19", "C130": "H134 1.08, N129 1.38, C131 1.42, Ru112 2.16", "C131": "H135 1.08, C130 1.42, C132 1.42, Ru112 2.20", "C132": "H136 1.08, C133 1.42, C131 1.42, Ru112 2.21", "C133": "H137 1.08, N129 1.39, C132 1.42, Ru112 2.18"}, "bader_charges_e": {"O85": -1.55, "O109": -1.39, "H111": 0.64, "Ru112": 0.68, "N129": -1.15, "C130": 0.34, "C131": -0.1, "C132": -0.1, "C133": 0.3, "sum over the atoms from the gas": 0.05}, "gap_eV": {"HSE06-D3(BJ)": 4.39}}, {"state": "saddle 1", "is": "a saddle", "energy_eV": -0.36, "lengths_Å": {"H111–N129": 1.08, "Ru112–O85": 3.96, "O85–H111": 1.5, "Ru112–O109": 2.69, "Ru112–N129": 2.59, "Ru112–C130": 2.56, "Ru112–C131": 2.3, "Ru112–C132": 2.16, "Ru112–C133": 2.24}, "angles_deg": {"O85–H111–N129": 169, "Ru112–N129–H111": 107, "H111–O85–Ru112": 45, "N129–Ru112–O85": 40, "C130–Ru112–O85": 61, "C131–Ru112–O85": 92, "C132–Ru112–O85": 94, "C133–Ru112–O85": 60}, "imaginary_wavenumber_per_cm": 93, "bonded_neighbours_Å": {"O85": "Al83 1.76, Al73 1.83, Al55 2.17", "O109": "H110 0.96, Al73 1.82", "H111": "N129 1.08", "Ru112": "8 C at 2.09 to 2.30", "N129": "H111 1.08, C130 1.35, C133 1.40", "C130": "H134 1.08, N129 1.35, C131 1.40", "C131": "H135 1.08, C130 1.40, C132 1.43, Ru112 2.30", "C132": "H136 1.08, C133 1.41, C131 1.43, Ru112 2.16", "C133": "H137 1.08, N129 1.40, C132 1.41, Ru112 2.24"}, "bader_charges_e": {"O85": -1.66, "O109": -1.37, "H111": 0.56, "Ru112": 0.75, "N129": -1.29, "C130": 0.51, "C131": -0.07, "C132": -0.08, "C133": 0.29}, "gap_eV": {"r²SCAN+rVV10": 2.59, "HSE06-D3(BJ)": 3.77}, "dipole_e_Å": 0.62, "other_bonds_since_the_reactants": "Al55–O85 formed, and O74–Al83 parted"}, {"state": "intermediate 1", "is": "a minimum", "energy_eV": -0.63, "lengths_Å": {"H111–N129": 1.04, "Ru112–O85": 3.96, "O85–H111": 1.68, "Ru112–O109": 2.18, "Ru112–N129": 2.96, "Ru112–C130": 3.04, "Ru112–C131": 2.57, "Ru112–C132": 2.15, "Ru112–C133": 2.29}, "other_bonds_since_the_reactants": "O74–Al83 parted"}, {"state": "saddle 2", "is": "a saddle", "lengths_Å": {"H111–N129": 1.03, "Ru112–O85": 4.04, "O85–H111": 1.8, "Ru112–O109": 2.14, "Ru112–N129": 3.11, "Ru112–C130": 2.47, "Ru112–C131": 2.31, "Ru112–C132": 2.87, "Ru112–C133": 3.27}, "angles_deg": {"O85–H111–N129": 146, "Ru112–N129–H111": 103, "H111–O85–Ru112": 60, "N129–Ru112–O85": 42, "C130–Ru112–O85": 63, "C131–Ru112–O85": 88, "C132–Ru112–O85": 77, "C133–Ru112–O85": 52}, "imaginary_wavenumber_per_cm": 74, "bonded_neighbours_Å": {"O85": "Al83 1.75, Al73 1.79, Al55 2.20", "O109": "H110 0.96, Al73 1.90, Ru112 2.14", "H111": "N129 1.03", "Ru112": "C113 2.09, C119 2.10, C117 2.11, C118 2.12, C114 2.15, C131 2.31, C130 2.47, O109 2.14", "N129": "H111 1.03, C133 1.37, C130 1.38", "C130": "H134 1.08, N129 1.38, C131 1.40, Ru112 2.47", "C131": "H135 1.08, C130 1.40, C132 1.44, Ru112 2.31", "C132": "H136 1.08, C133 1.37, C131 1.44", "C133": "H137 1.08, N129 1.37, C132 1.37"}, "bader_charges_e": {"O85": -1.68, "O109": -1.32, "H111": 0.51, "Ru112": 0.81, "N129": -1.29, "C130": 0.37, "C131": -0.09, "C132": -0.06, "C133": 0.4}, "gap_eV": {"r²SCAN+rVV10": 2.23, "HSE06-D3(BJ)": 3.42}, "dipole_e_Å": 0.62, "other_bonds_since_the_reactants": "O74–Al83 parted"}, {"state": "intermediate 2", "is": "a minimum", "energy_eV": -0.38, "lengths_Å": {"H111–N129": 1.07, "Ru112–O85": 3.54, "O85–H111": 1.58, "Ru112–O109": 2.1, "Ru112–N129": 2.39, "Ru112–C130": 2.37, "Ru112–C131": 3.26, "Ru112–C132": 3.72, "Ru112–C133": 3.27}, "other_bonds_since_the_reactants": "O74–Al83 parted"}, {"state": "intermediate 3", "is": "a minimum", "energy_eV": -0.2, "lengths_Å": {"H111–N129": 1.52, "O85–H111": 1.06, "Ru112–O109": 2.13, "Ru112–N129": 2.19, "Ru112–C130": 2.45, "Ru112–C131": 3.45, "Ru112–C132": 3.78, "Ru112–C133": 3.12}}, {"state": "saddle 3", "is": "a saddle", "energy_eV": -0.19, "lengths_Å": {"H111–N129": 1.36, "Ru112–O85": 3.39, "O85–H111": 1.16, "Ru112–O109": 2.12, "Ru112–N129": 2.23, "Ru112–C130": 2.45, "Ru112–C131": 3.41, "Ru112–C132": 3.75, "Ru112–C133": 3.13}, "angles_deg": {"O85–H111–N129": 176, "Ru112–N129–H111": 92, "H111–O85–Ru112": 42, "N129–Ru112–O85": 48, "C130–Ru112–O85": 73, "C131–Ru112–O85": 87, "C132–Ru112–O85": 81, "C133–Ru112–O85": 64}, "imaginary_wavenumber_per_cm": 269, "bonded_neighbours_Å": {"O109": "H110 0.96, Al73 1.86, Ru112 2.12", "H111": "O85 1.16", "Ru112": "C117 2.10, C113 2.10, C119 2.11, C118 2.11, C114 2.11, C130 2.45, O109 2.12, N129 2.23", "N129": "C133 1.38, C130 1.39, Ru112 2.23", "C130": "H134 1.08, C131 1.39, N129 1.39, Ru112 2.45", "C131": "H135 1.08, C130 1.39, C132 1.41", "C132": "H136 1.08, C133 1.38, C131 1.41", "C133": "H137 1.08, N129 1.38, C132 1.38"}, "bader_charges_e": {"O85": -1.59, "O109": -1.32, "H111": 0.6, "Ru112": 0.81, "N129": -1.31, "C130": 0.28, "C131": -0.03, "C132": -0.04, "C133": 0.39}, "gap_eV": {"r²SCAN+rVV10": 2.15, "HSE06-D3(BJ)": 3.24}, "dipole_e_Å": 0.03, "other_bonds_since_the_reactants": "O74–Al83 parted"}, {"state": "intermediate 4", "is": "a minimum", "energy_eV": -0.32, "lengths_Å": {"H111–N129": 1.06, "Ru112–O85": 3.35, "O85–H111": 1.64, "Ru112–O109": 2.09, "Ru112–N129": 2.33, "Ru112–C130": 2.49, "Ru112–C131": 3.38, "Ru112–C132": 3.73, "Ru112–C133": 3.2}, "other_bonds_since_the_reactants": "O74–Al83 parted"}, {"state": "the path's end", "is": "a minimum", "energy_eV": -0.42, "lengths_Å": {"H111–N129": 1.01, "Ru112–O85": 2.36, "O85–H111": 2.22, "Ru112–O109": 2.08, "Ru112–N129": 2.38, "Ru112–C130": 2.94, "Ru112–C131": 3.77, "Ru112–C132": 3.89, "Ru112–C133": 3.17}, "bonded_neighbours_Å": {"O109": "H110 0.96, Al73 1.88, Ru112 2.08", "H111": "N129 1.01", "Ru112": "O109 2.08, O85 2.36, C114 2.09, C117 2.09, C113 2.09, C119 2.11, C118 2.14, N129 2.38", "N129": "H111 1.01, C133 1.39, C130 1.39, Ru112 2.38", "C130": "H134 1.08, C131 1.36, N129 1.39", "C131": "H135 1.08, C130 1.36, C132 1.43", "C132": "H136 1.08, C133 1.37, C131 1.43", "C133": "H137 1.08, C132 1.37, N129 1.39"}, "bader_charges_e": {"O85": -1.62, "O109": -1.3, "H111": 0.46, "Ru112": 0.86, "N129": -1.29, "C130": 0.37, "C131": 0.0, "C132": -0.03, "C133": 0.34}, "gap_eV": {"r²SCAN+rVV10": 2.74, "HSE06-D3(BJ)": 3.67}, "dipole_e_Å": 0.13, "other_bonds_since_the_reactants": "O74–Al83 parted"}, {"state": "the surface after the step", "is": "a minimum", "lengths_Å": {"Ru112–O85": 2.14, "Ru112–O109": 2.03}, "bonded_neighbours_Å": {"O85": "Al83 1.76, Al73 1.83, Ru112 2.14", "O109": "H110 0.96, Al73 1.86, Ru112 2.03", "Ru112": "O109 2.03, O85 2.14, C114 2.10, C119 2.11, C117 2.11, C113 2.11, C118 2.15"}, "bader_charges_e": {"O109": -1.31, "Ru112": 0.81}, "gap_eV": {"r²SCAN+rVV10": 2.52, "HSE06-D3(BJ)": 3.85}, "band_edges_from_the_vacuum_eV": {"r²SCAN+rVV10": {"highest_filled": -4.52, "lowest_empty": -1.99}, "HSE06-D3(BJ)": {"highest_filled": -5.29, "lowest_empty": -1.44}}, "dipole_e_Å": 0.12, "other_bonds_since_the_reactants": "O74–Al83 parted"}, {"state": "the leaving gas", "is": "a molecule of C₄H₅N", "lengths_Å": {"H111–N129": 1.0}, "bonded_neighbours_Å": {"H111": "N129 1.00", "N129": "H111 1.00, C133 1.37, C130 1.37", "C130": "H134 1.08, N129 1.37, C131 1.37", "C131": "H135 1.08, C130 1.37, C132 1.42", "C132": "H136 1.08, C133 1.37, C131 1.42", "C133": "H137 1.08, N129 1.37, C132 1.37"}, "bader_charges_e": {"H111": 0.42, "N129": -1.3, "C130": 0.39, "C131": -0.02, "C132": -0.02, "C133": 0.39}, "homo_lumo_gap_eV": {"r²SCAN+rVV10": 5.07, "HSE06-D3(BJ)": 5.24}}, {"state": "the products together on the surface", "bonded_neighbours_Å": {"O85": "Al83 1.76, Al73 1.83, Ru112 2.13", "O109": "H110 0.97, Al73 1.85, Ru112 2.02", "H111": "N129 1.02", "Ru112": "O109 2.02, O85 2.13, C117 2.10, C113 2.10, C119 2.11, C114 2.11, C118 2.15", "N129": "H111 1.02, C133 1.36, C130 1.37", "C130": "H134 1.08, N129 1.37, C131 1.38", "C131": "H135 1.08, C130 1.38, C132 1.42", "C132": "H136 1.08, C133 1.38, C131 1.42", "C133": "H137 1.08, N129 1.36, C132 1.38"}, "bader_charges_e": {"O109": -1.35, "H111": 0.51, "Ru112": 0.83, "N129": -1.33, "C130": 0.39, "C131": -0.07, "C132": -0.08, "C133": 0.42}, "gap_eV": {"r²SCAN+rVV10": 2.54, "HSE06-D3(BJ)": 3.86}, "dipole_e_Å": 0.03}], "vibrations_at_its_top": {"method": "r²SCAN+rVV10, harmonic, with imaginary wavenumbers written as negative", "moving_atoms": "C11H15NO2Ru", "zero_point_energy_less_the_reactants_eV": 0.04, "wavenumbers_per_cm": [3785, 3247, 3239, 3225, 3222, 3220, 3217, 3207, 3195, 3166, 3103, 3086, 3042, 3015, 2992, 1560, 1502, 1496, 1489, 1485, 1475, 1442, 1408, 1398, 1395, 1385, 1379, 1346, 1303, 1296, 1244, 1230, 1196, 1152, 1112, 1078, 1068, 1060, 1052, 1049, 1046, 1023, 1017, 982, 919, 917, 911, 896, 883, 870, 866, 853, 839, 831, 801, 767, 757, 738, 711, 682, 624, 616, 596, 584, 559, 519, 476, 468, 455, 422, 371, 337, 318, 266, 258, 224, 186, 183, 155, 131, 102, 90, 80, 72, 69, 42, 32, 20, 17, -100]}, "positions_Å": {"saddle 2": "Al55 2.58 10.38 12.77; Al73 2.83 8.42 14.88; Al83 4.92 10.83 14.23; O85 3.43 10.09 14.78; O109 3.24 8.33 16.73; H110 3.52 7.41 16.80; H111 2.42 10.90 16.04; Ru112 3.83 9.04 18.66; C113 3.98 7.34 19.86; C114 5.12 7.35 18.98; C115 5.48 6.32 17.96; C116 6.54 5.34 18.47; C117 5.82 8.57 19.22; C118 5.16 9.29 20.29; C119 4.02 8.52 20.68; H120 3.23 6.56 19.92; H121 5.85 6.84 17.08; H122 4.59 5.76 17.66; H123 7.47 5.86 18.72; H124 6.77 4.59 17.71; H125 6.20 4.82 19.37; H126 6.67 8.92 18.64; H127 5.47 10.24 20.69; H128 3.32 8.78 21.46; N129 2.39 11.25 17.01; C130 1.93 10.51 18.07; C131 2.61 10.92 19.23; C132 3.57 11.90 18.79; C133 3.42 12.05 17.44; H134 1.06 9.89 17.98; H135 2.29 10.76 20.24; H136 4.27 12.44 19.42; H137 3.97 12.65 16.73", "the surface after the step": "Al73 2.80 8.33 14.92; Al83 4.98 10.81 14.30; O85 3.62 9.96 15.03; O109 3.05 8.41 16.76; H110 2.71 7.78 17.39; Ru112 3.46 10.37 17.12; C113 2.81 10.87 19.07; C114 4.23 10.76 19.03; C115 5.10 9.84 19.82; C116 5.69 10.52 21.06; C117 4.71 11.76 18.10; C118 3.59 12.47 17.57; C119 2.41 11.89 18.13; H120 2.15 10.25 19.65; H121 5.91 9.48 19.18; H122 4.52 8.96 20.12; H123 6.29 11.39 20.77; H124 6.33 9.84 21.62; H125 4.90 10.87 21.73; H126 5.76 11.92 17.88; H127 3.62 13.27 16.85; H128 1.40 12.18 17.89"}, "notes_on_the_results": {"doubts": ["Another proposed path, which might be lower, came to nothing in DFT. The path has a hump, at which no saddle was found."]}}, {"sort": "exchange of its EtCp with the face's O–H", "equation": "O–H* + Ru(EtCp)(NC₄H₄) → O–Ru(NC₄H₄)* + EtCpH", "reacting_bonds": {"where_the_path's_search_began": "at an OH bonded to two Al, with that group's own hydrogen", "bonds_to_form": ["H101–C118", "Ru112–O100"], "bonds_to_break": ["O100–H101"], "bonds_free_to_break_or_stay": ["Ru112–C113", "Ru112–C114", "Ru112–C117", "Ru112–C118", "Ru112–C119"]}, "outcome": "One saddle was found on the path. Another proposed path has a saddle 0.21 eV lower in r²SCAN+rVV10, but was passed over, as its product was poorer or its other stages higher or not found. The product has a lower form, which a learned potential found and DFT relaxed, and the way to it wasn't calculated.", "doubts": ["Its rate, and any one energy for its whole equation, let the by-product leave as the product takes its settled form, which has more bonds to the face. No barrier to that was searched for, so the rate is an upper limit."], "values": [{"quantity": "barrier, from the bound molecule to the highest saddle", "eV": {"r²SCAN+rVV10": 2.65, "HSE06-D3(BJ)": 2.86, "optB88-vdW": 2.51, "rev-vdW-DF2": 2.59, "ωB97M-V": 2.83}, "agreement": "The slab's 5 methods with dispersion span 0.35 eV, or 13% of r²SCAN+rVV10's value."}, {"quantity": "energy of the highest saddle, from the reactants apart", "eV": {"r²SCAN+rVV10": 0.68, "HSE06-D3(BJ)": 0.79, "optB88-vdW": 0.33, "rev-vdW-DF2": 0.76, "ωB97M-V": 0.74}, "agreement": "The slab's 5 methods with dispersion agree on the sign, and span 0.46 eV, or 68% of r²SCAN+rVV10's value."}, {"quantity": "reaction energy with all the products on the surface, from the reactants apart", "eV": {"r²SCAN+rVV10": 0.11, "HSE06-D3(BJ)": 0.34, "optB88-vdW": -0.18, "rev-vdW-DF2": 0.23, "ωB97M-V": 0.31}, "agreement": "The slab's 5 methods with dispersion disagree on the sign, and span 0.52 eV, or 473% of r²SCAN+rVV10's value."}, {"quantity": "reaction energy with the by-product in the gas, from the reactants apart", "eV": {"r²SCAN+rVV10": 1.87, "HSE06-D3(BJ)": 1.9, "optB88-vdW": 1.63, "rev-vdW-DF2": 1.88, "ωB97M-V": 1.84}, "agreement": "The slab's 5 methods with dispersion agree on the sign, and span 0.27 eV, or 14% of r²SCAN+rVV10's value."}, {"quantity": "the same, with the product in its settled form", "eV": {"r²SCAN+rVV10": 1.46, "HSE06-D3(BJ)": 1.49, "optB88-vdW": 1.28, "rev-vdW-DF2": 1.49, "ωB97M-V": 1.48}, "agreement": "The slab's 5 methods with dispersion agree on the sign, and span 0.21 eV, or 14% of r²SCAN+rVV10's value."}, {"quantity": "desorption energy of the by-product, which includes the surface's relaxation afterwards, with no barrier searched for", "eV": {"r²SCAN+rVV10": 1.76, "HSE06-D3(BJ)": 1.56, "optB88-vdW": 1.8, "rev-vdW-DF2": 1.64, "ωB97M-V": 1.52}, "agreement": "The slab's 5 methods with dispersion agree on the sign, and span 0.28 eV, or 16% of r²SCAN+rVV10's value."}], "states": [{"state": "the saddle", "is": "a saddle", "energy_eV": 0.68, "lengths_Å": {"Ru112–O100": 3.13, "O100–H101": 2.01, "Ru112–C113": 2.17, "Ru112–C114": 2.24, "Ru112–C117": 2.26, "Ru112–C118": 2.53, "Ru112–C119": 2.21}, "angles_deg": {"O100–H101–C118": 145, "Ru112–C118–H101": 85, "H101–O100–Ru112": 58, "C113–Ru112–O100": 112, "C114–Ru112–O100": 122, "C117–Ru112–O100": 90, "C118–Ru112–O100": 62, "C119–Ru112–O100": 74}, "imaginary_wavenumber_per_cm": 78, "bonded_neighbours_Å": {"O100": "Al84 1.77, Al75 1.78", "H101": "C118 1.10", "Ru112": "9 C at 2.13 to 2.53, N129 2.21", "C113": "H120 1.08, C119 1.40, C114 1.45, Ru112 2.17", "C114": "C117 1.40, C113 1.45, C115 1.50, Ru112 2.24", "C117": "H126 1.09, C114 1.40, C118 1.50, Ru112 2.26", "C118": "H101 1.10, H127 1.11, C119 1.50, C117 1.50, Ru112 2.53", "C119": "H128 1.08, C113 1.40, C118 1.50, Ru112 2.21"}, "bader_charges_e": {"O100": -1.66, "H101": 0.17, "Ru112": 0.84, "C113": -0.11, "C114": -0.08, "C117": -0.14, "C118": -0.03, "C119": -0.1}, "gap_eV": {"r²SCAN+rVV10": 1.69, "HSE06-D3(BJ)": 2.95}, "dipole_e_Å": 1.19, "other_bonds_since_the_reactants": "Al89–N129 formed"}, {"state": "the path's end", "is": "a minimum", "energy_eV": 0.11, "lengths_Å": {"H101–C118": 1.08, "Ru112–O100": 2.17, "O100–H101": 2.43, "Ru112–C113": 2.12, "Ru112–C114": 2.17, "Ru112–C117": 2.23, "Ru112–C118": 2.74, "Ru112–C119": 2.19}, "bonded_neighbours_Å": {"O100": "Al84 1.83, Al75 1.84, Ru112 2.17", "H101": "C118 1.08", "Ru112": "8 C at 2.12 to 2.35, O100 2.17, N129 2.33", "C113": "H120 1.08, C119 1.42, C114 1.44, Ru112 2.12", "C114": "C117 1.42, C113 1.44, C115 1.50, Ru112 2.17", "C117": "H126 1.08, C114 1.42, C118 1.51, Ru112 2.23", "C118": "H101 1.08, H127 1.10, C119 1.51, C117 1.51", "C119": "H128 1.08, C113 1.42, C118 1.51, Ru112 2.19"}, "bader_charges_e": {"O100": -1.53, "H101": 0.01, "Ru112": 0.94, "C113": -0.11, "C114": -0.09, "C117": -0.1, "C118": 0.07, "C119": -0.08}, "gap_eV": {"r²SCAN+rVV10": 2.43, "HSE06-D3(BJ)": 3.66}, "dipole_e_Å": 0.87, "other_bonds_since_the_reactants": "Al89–N129 formed"}, {"state": "the surface after the step", "is": "a minimum", "lengths_Å": {"Ru112–O100": 1.98}, "bonded_neighbours_Å": {"Ru112": "O100 1.98, C133 2.03, C132 2.09, C130 2.12, C131 2.14, N129 2.05"}, "bader_charges_e": {"O100": -1.51, "Ru112": 0.95}, "gap_eV": {"r²SCAN+rVV10": 1.96, "HSE06-D3(BJ)": 3.42}, "band_edges_from_the_vacuum_eV": {"r²SCAN+rVV10": {"highest_filled": -5.03, "lowest_empty": -3.08}, "HSE06-D3(BJ)": {"highest_filled": -5.86, "lowest_empty": -2.43}}, "dipole_e_Å": 0.27, "other_bonds_since_the_reactants": "Al89–N129 formed"}, {"state": "the settled product", "bonded_neighbours_Å": {"O100": "Al84 1.80, Al75 1.86, Ru112 2.08", "Ru112": "N129 2.05, C130 2.08, C133 2.08, C131 2.13, C132 2.14, O100 2.08, O106 2.14"}, "bader_charges_e": {"O100": -1.54, "Ru112": 0.99}, "gap_eV": {"r²SCAN+rVV10": 2.09, "HSE06-D3(BJ)": 3.57}, "dipole_e_Å": 0.4}]}], "other_sorts_that_were_searched": [{"sort": "scission of its Ru–EtCp bond", "equation": "Ru(EtCp)(NC₄H₄) → Ru(NC₄H₄)* + EtCp*", "outcome": "The potential ranked it behind those above, so DFT didn't follow it."}], "rates": {"about": "Rates are by transition-state theory, from each named method's energies on r²SCAN+rVV10's structures, with a value for each temperature. The spread is the range of the methods' logarithms. rev-vdW-DF2 and optB88-vdW are close kin, so their agreement shows little. Gases are ideal, with their translation, rigid rotation, symmetry number and spin. Calculated vibrations are r²SCAN+rVV10's harmonic ones, of the whole molecule and of the surface's light atoms that it engages. A small imaginary one counts as real, and any under 50 cm⁻¹ is raised to that. Every site is taken to cover 0.2 nm², to match the calculated one, to ignore its neighbours and to trap each molecule that strikes it while it's empty. Desorption follows from that by detailed balance. “At once” marks a constant over kT/h, about 10¹³ s⁻¹, where this theory fails and no spread is given. A reaction's rate is how fast an unreacted site is converted for good, if that were its only reaction. A product can fall back until its by-product leaves, or until a further step uses it up, which is assumed to take a second. Only the time that a site spends unreacted is counted, so a rate can exceed that step's. The rate includes the wait for a molecule, so it can't exceed the collisions, and methods that all reach that limit may still differ on the barrier. Tunnelling, other conformers and a weakly bound molecule's free gliding are left out, so the spread isn't the whole error. These are single steps on an ideal face, and not rates of growth.", "celsius": [150, 250, 350, 450], "gas_pressure_Pa": 10, "log10_collisions_with_a_site_per_second": [4.2, 4.2, 4.1, 4.1], "the_whole_molecule": {"vibrations": "calculated", "entropy_of_adsorption_J_per_mol_K_at_250_C_and_1_bar": -213, "desorption": {"log10_prefactor_per_second_at_250_C": 19.0, "arrhenius_activation_energy_eV_at_250_C": {"r²SCAN+rVV10": 1.85, "rev-vdW-DF2": 1.71, "optB88-vdW": 2.05, "HSE06-D3(BJ)": 1.94, "ωB97M-V": 1.96}, "log10_rate_constant_per_second": {"r²SCAN+rVV10": [-3.0, 1.2, 4.1, 6.1], "rev-vdW-DF2": [-1.4, 2.6, 5.2, 7.1], "optB88-vdW": [-5.4, -0.7, 2.4, 4.7], "HSE06-D3(BJ)": [-4.1, 0.3, 3.3, 5.4], "ωB97M-V": [-4.4, 0.1, 3.1, 5.3], "spread": [4.0, 3.3, 2.8, 2.4]}}, "log10_share_of_sites_taken_if_it_did_not_react": {"r²SCAN+rVV10": [0.0, 0.0, -0.3, -2.0], "rev-vdW-DF2": [0.0, 0.0, -1.1, -3.0], "optB88-vdW": [0.0, 0.0, 0.0, -0.7], "HSE06-D3(BJ)": [0.0, 0.0, -0.1, -1.4], "ωB97M-V": [0.0, 0.0, 0.0, -1.2], "spread": [0.0, 0.0, 1.1, 2.3]}}, "reactions": [{"equation": "O–H* + Ru(EtCp)(NC₄H₄) → O–Ru(EtCp)* + pyrrole", "vibrations": "calculated", "over_its_transition_state_from_the_bound_molecule": {"log10_prefactor_per_second_at_250_C": 13.8, "arrhenius_activation_energy_eV_at_250_C": {"r²SCAN+rVV10": 1.82, "rev-vdW-DF2": 1.78, "optB88-vdW": 1.72, "HSE06-D3(BJ)": 1.94, "ωB97M-V": 2.06}, "log10_rate_constant_per_second": {"rev-vdW-DF2": [-7.4, -3.3, -0.6, 1.4], "optB88-vdW": [-6.6, -2.7, 0.0, 1.9], "HSE06-D3(BJ)": [-9.3, -1.9, 0.3], "ωB97M-V": [-10.7, -6.0, -2.8, -0.5]}}, "log10_reverse_rate_constant_per_second": {"rev-vdW-DF2": [-0.4, 2.0], "optB88-vdW": [-0.7, 1.8, 3.5], "HSE06-D3(BJ)": [-2.7, 0.2, 2.2, 3.6], "ωB97M-V": [-2.1, 0.7, 2.6, 3.9]}, "desorption_of_its_by_product": {"log10_prefactor_per_second_at_250_C": 16.8, "arrhenius_activation_energy_eV_at_250_C": {"r²SCAN+rVV10": 0.94, "rev-vdW-DF2": 0.84, "optB88-vdW": 1.02, "HSE06-D3(BJ)": 0.99, "ωB97M-V": 0.92}, "log10_rate_constant_per_second": {"r²SCAN+rVV10": [5.6, 9.2, 10.2], "rev-vdW-DF2": [6.7, 8.7, 9.9, 10.9], "optB88-vdW": [6.9, 8.5, 9.6], "HSE06-D3(BJ)": [5.0, 7.2, 8.8, 9.8], "ωB97M-V": [5.8, 7.9, 9.3, 10.3]}}, "log10_chance_that_a_colliding_molecule_reacts_before_it_leaves": {"rev-vdW-DF2": [-6.1, -5.9, -5.8, -5.7], "optB88-vdW": [-2.0, -2.5, -2.8], "HSE06-D3(BJ)": [-5.1, -5.2, -5.2, -5.1], "ωB97M-V": [-6.3, -6.1, -5.9, -5.8]}, "log10_rate_per_site_per_second_if_it_were_the_only_reaction": {"rev-vdW-DF2": [-7.4, -1.7], "optB88-vdW": [-6.6, -2.7, 0.0], "HSE06-D3(BJ)": [-9.3, -1.9], "ωB97M-V": [-10.7, -6.0, -2.8, -1.8]}}, {"equation": "O–H* + Ru(EtCp)(NC₄H₄) → O–Ru(NC₄H₄)* + EtCpH", "vibrations": "calculated", "over_its_transition_state_from_the_bound_molecule": {"log10_prefactor_per_second_at_250_C": 11.7, "log10_rate_constant_per_second": {"r²SCAN+rVV10": [-19.2, -13.3, -9.3, -6.4], "rev-vdW-DF2": [-18.5, -12.7, -8.8, -6.0], "optB88-vdW": [-17.5, -11.9, -8.1, -5.4], "HSE06-D3(BJ)": [-21.7, -15.3, -11.0, -7.9], "ωB97M-V": [-21.4, -15.0, -10.7, -7.6], "spread": [4.2, 2.9, 2.5]}}, "log10_rate_per_site_per_second_if_it_were_the_only_reaction": {"r²SCAN+rVV10": [-20.6, -13.5, -9.6, -8.4], "rev-vdW-DF2": [-19.4, -12.8, -9.9, -9.0], "optB88-vdW": [-20.9, -13.4, -8.5, -6.2], "HSE06-D3(BJ)": [-22.3, -15.4, -11.1, -9.2], "ωB97M-V": [-22.3, -15.1, -10.8, -8.9], "spread": [2.9, 2.6, 2.6, 3.0]}}]}, "run_times": ["placing of the adsorbate's starts, by geometry alone: 7 s on 4 vCPUs (Intel Xeon).", "relaxations with a learned potential, and not DFT, 2 runs (137 atoms): 2 to 56 s each on one shared H100.", "anneals by molecular dynamics, and relaxations with a learned potential, and not DFT, 3 runs (120 to 137 atoms): 33 to 74 s each on one shared H100.", "search for poses with the learned potential PET-MAD-S 1.6.0 and D3 (137 atoms): 2,299 s on 16 vCPUs (AMD EPYC).", "r²SCAN+rVV10 relaxation, with the learned potential PET-MAD choosing the steps, 16 runs (111 to 137 atoms): 35 to 194 s each on 16 vCPUs (AMD EPYC, Intel Xeon).", "r²SCAN+rVV10 single point, with a search for lower electronic states, 22 runs (111 to 137 atoms): 39 to 546 s each on 16 vCPUs (AMD EPYC, Intel Xeon).", "r²SCAN+rVV10 relaxation of a molecule in the DFT code, with the learned potential PET-MAD choosing the steps (26 atoms): 90 s on 16 vCPUs (AMD EPYC).", "r²SCAN+rVV10 single point of a molecule in the DFT code, with a search for lower electronic states (26 atoms): 61 s on 16 vCPUs (Intel Xeon).", "search for the step's paths with the learned potential PET-MAD and D3(BJ), 3 runs (137 atoms): 5,036 to 13,512 s each on 32 vCPUs (AMD EPYC, Intel Xeon).", "first guesses at the step's saddles with the learned potential PET-MAD and D3(BJ), 3 runs (137 atoms): 461 to 494 s each on 16 vCPUs (AMD EPYC, Intel Xeon).", "searches for saddles and their ends with a learned potential, and not DFT, 9 runs (137 atoms): 23 to 599 s each on one shared H100.", "turning groups about their bonds, with no energies, 3 runs: 2 to 3 s each on 4 vCPUs (AMD EPYC).", "checks of the proposed structures with the learned potential PET-MAD and D3(BJ), 3 runs (137 atoms): 334 to 428 s each on 8 vCPUs (AMD EPYC, Intel Xeon).", "r²SCAN+rVV10 search for saddles and their ends in the DFT code, with the learned potential PET-MAD choosing the steps, 2 runs (137 atoms): 3,709 to 5,577 s each on 32 vCPUs (Intel Xeon).", "r²SCAN+rVV10 search for saddles and their ends in the DFT code, with the learned potential PET-MAD choosing the steps, 3 runs (137 atoms): 1,803 to 3,416 s each on 16 vCPUs (AMD EPYC, Intel Xeon).", "r²SCAN+rVV10 relaxation of a molecule in the DFT code, with the learned potential PET-MAD choosing the steps, 2 runs (10 to 17 atoms): 89 to 117 s each on 8 vCPUs (Intel Xeon).", "r²SCAN+rVV10 single point of a molecule in the DFT code, with a search for lower electronic states, 2 runs (10 to 17 atoms): 49 to 73 s each on 8 vCPUs (AMD EPYC, Intel Xeon).", "rev-vdW-DF2 single point of a molecule in the DFT code, with a search for lower electronic states (26 atoms): 41 s on 16 vCPUs (Intel Xeon).", "optB88-vdW single point of a molecule in the DFT code, with a search for lower electronic states (26 atoms): 53 s on 16 vCPUs (Intel Xeon).", "HSE06-D3(BJ) single point of a molecule in the DFT code, with a search for lower electronic states (26 atoms): 43 s on 16 vCPUs (AMD EPYC).", "ωB97M-V single point of a molecule in the DFT code, with a search for lower electronic states (26 atoms): 152 s on 16 vCPUs (AMD EPYC).", "rev-vdW-DF2 single point of a molecule in the DFT code, with a search for lower electronic states, 2 runs (10 to 17 atoms): 20 to 31 s each on 8 vCPUs (AMD EPYC, Intel Xeon).", "optB88-vdW single point of a molecule in the DFT code, with a search for lower electronic states, 2 runs (10 to 17 atoms): 31 to 50 s each on 8 vCPUs (AMD EPYC, Intel Xeon).", "HSE06-D3(BJ) single point of a molecule in the DFT code, with a search for lower electronic states, 2 runs (10 to 17 atoms): 60 to 93 s each on 8 vCPUs (Intel Xeon).", "ωB97M-V single point of a molecule in the DFT code, with a search for lower electronic states, 2 runs (10 to 17 atoms): 92 to 93 s each on 8 vCPUs (AMD EPYC, Intel Xeon).", "rev-vdW-DF2 single point, with a search for lower electronic states, 4 runs (111 to 137 atoms): 29 to 124 s each on 16 vCPUs (AMD EPYC, Intel Xeon).", "optB88-vdW single point, with a search for lower electronic states, 4 runs (111 to 137 atoms): 42 to 136 s each on 16 vCPUs (AMD EPYC, Intel Xeon).", "HSE06-D3(BJ) single point, with a search for lower electronic states (111 atoms): 15 s on one H200.", "ωB97M-V single point, with a search for lower electronic states (111 atoms): 27 s on one H200.", "rev-vdW-DF2 single points on 6 structures in the DFT code, with a search for lower electronic states (137 atoms): 304 s on 16 vCPUs (AMD EPYC).", "optB88-vdW single points on 6 structures in the DFT code, with a search for lower electronic states (137 atoms): 331 s on 16 vCPUs (Intel Xeon).", "HSE06-D3(BJ) single points on 6 structures in the DFT code, with a search for lower electronic states (137 atoms): 1,154 s on 16 vCPUs (AMD EPYC).", "ωB97M-V single points on 6 structures in the DFT code, with a search for lower electronic states (137 atoms): 7,269 s on 16 vCPUs (AMD EPYC).", "HSE06-D3(BJ) single point, with a search for lower electronic states, 3 runs (120 to 137 atoms): 170 to 836 s each on 16 vCPUs (AMD EPYC, Intel Xeon).", "ωB97M-V single point, with a search for lower electronic states, 3 runs (120 to 137 atoms): 442 to 2,016 s each on 16 vCPUs (AMD EPYC, Intel Xeon).", "rev-vdW-DF2 single points on 4 structures in the DFT code, with a search for lower electronic states (137 atoms): 548 s on 16 vCPUs (Intel Xeon).", "optB88-vdW single points on 4 structures in the DFT code, with a search for lower electronic states (137 atoms): 187 s on 16 vCPUs (AMD EPYC).", "HSE06-D3(BJ) single points on 4 structures in the DFT code, with a search for lower electronic states (137 atoms): 1,227 s on 16 vCPUs (Intel Xeon).", "ωB97M-V single points on 4 structures in the DFT code, with a search for lower electronic states (137 atoms): 10,070 s on 16 vCPUs (Intel Xeon).", "r²SCAN+rVV10 force constants by finite differences in the DFT code, 36 runs (26 to 137 atoms): 119 to 1,373 s each on 16 vCPUs (AMD EPYC, Intel Xeon).", "r²SCAN+rVV10 force constants by finite differences in the DFT code, 2 runs (10 to 17 atoms): 297 to 680 s each on 8 vCPUs (AMD EPYC)."]}